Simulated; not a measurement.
{"formula": "WNi4P16", "space_group": "C2/c", "property": "Bader charges", "method": {"name": "r²SCAN, with Bader's analysis of the density", "program": "our DFT code", "known_error": "In our tests on over 100 crystals, our DFT code's and VASP's mean charges of an element differed by 0.01 e in the median, and by about 0.3 e at most, in perchlorates, where our DFT code's match a calculation with all the electrons."}, "notes": ["Sites are numbered by element in the order of the structure's list, and are given only where an element's atoms differ by 0.05 e or more.", "A Bader charge is not an oxidation state: in a salt it's usually smaller, and in an alloy it also counts how the atoms share the space.", "Our own script averages the atoms' charges, and gives any maximum of the density on a bond between two like atoms of a non-metal or metalloid to those atoms.", "Electrons between the atoms, as in an electride, count as an atom's unless the density has a maximum there.", "The values leave out spin–orbit coupling."], "values": {"mean_charges_e": {"W": 1.12, "Ni": 0.22, "P": -0.13}, "charges_of_unlike_sites_e": {"P1": -0.17, "P2": -0.19, "P3": -0.19, "P4": -0.15, "P5": -0.05, "P6": -0.03, "P7": -0.09, "P8": -0.12}, "mean_basin_volumes_Å3": {"W": 13.5, "Ni": 10.6, "P": 15.5}}, "structure": {"cell": {"a": 19.624, "b": 5.683, "c": 11.118, "beta": 101}, "sites": [["W", "4e", 0, 0.1051, 0.25], ["Ni", "8f", 0.1062, 0.4048, 0.5748], ["Ni", "8f", 0.2495, 0.056, 0.1286], ["P", "8f", 0.0038, 0.2373, 0.6068], ["P", "8f", 0.0617, 0.4482, 0.3684], ["P", "8f", 0.0622, 0.2184, 0.0805], ["P", "8f", 0.1209, 0.0046, 0.8397], ["P", "8f", 0.141, 0.3727, 0.7812], ["P", "8f", 0.1419, 0.0389, 0.543], ["P", "8f", 0.2132, 0.4355, 0.0542], ["P", "8f", 0.2211, 0.1622, 0.3123]], "relaxed_in": "r²SCAN", "starting_structure": "a calculated one from the Materials Project"}, "ground_state": {"method": "r²SCAN", "program": "our DFT code", "energy_above_hull_meV_per_atom": 12, "magnetic_order": "none"}, "run_times": {"this_property": ["Our DFT code, r²SCAN single point with Bader charges (42 atoms, 160 k-points): 64 s on 16 vCPUs (AMD EPYC)."]}}